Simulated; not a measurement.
{"material": "Bi(0001) on SnO₂(100) (rutile structure)", "family": "metal films on oxides and halides", "design": {"metal": "Bi(0001)", "substrate": "SnO2(100)"}, "interface": "Bi(0001) on SnO₂(100) (rutile structure)", "metal_structure": "α-arsenic", "model": "A clean film on a clean face, at 0 K. It is strained to a common cell with at least six of its atoms to a layer, and never to a smaller one or a multiple of that, even where the two lattices match, so it usually meets the face at many different sites. The work of adhesion is the work to part them, or twice the metal's surface energy if that is less. The contact angle follows from it by the Young–Dupré equation.", "method": "r²SCAN+rVV10 with PAW at 450 eV, in the DFT code. The learned potential PET-MAD searched for the face's reconstruction and the film's placing, and DFT relaxed the lowest that it found, with the ceramic's lower half held and the film's outer layers rigid. There is no dipole correction. Each material's crystal and surface energy, and an insulator's band edges, were calculated once beforehand, and aren't among this design's timed runs.", "check_against_measurements": {"summary": "The work of adhesion was compared with published wetting, mostly read at second hand (Harding 1970, Ogino 1973, Li 1992, Gladkikh 2015, and others). Nearly all is of liquid drops, whose works were divided by 0.78, the median ratio of the liquids' measured tensions to the calculated surface energies. On 46 pairs, changes were 0.73 J/m² off, against 0.84 for predicting none, but changes of substrate alone were no better than predicting none, and Fe, Co and Ni on silica came out about 1 J/m² too low. So the least change is supported only for a change of metal. A single contact angle, fitted to all pairs, does better, at 0.60. Pairs that reacted in the laboratory were left out, though some are allowed here, such as Ti on MgO. The angle was not scored, and the height and the barrier are unchecked. Three pairs that were found later, on Y₂O₃ and BaTiO₃, were missed by 0.4 to 0.6 J/m², and leave those figures nearly as they are. Only 16 of the listed crystals were compared, so the rest are unchecked, as are films of Sb, Bi and compounds.", "properties": {"work of adhesion": {"bar": "missed, with an error in a change of 0.73 J/m² where at most 0.45 was allowed, and 73% of signs right where 80% were needed", "least_change_taken_as_resolved": "0.8 J/m²"}}, "failed": {"a work of adhesion's change between two substrates": "an error in a change of 0.68 J/m², against a bar of 0.45 and 0.60 for predicting no change"}}, "warnings": ["A barrier below about 1 eV may be no barrier at all, since r²SCAN's Fermi level stops near its own conduction edge, which lies up to 0.8 eV below HSE06's.", "There is no spin–orbit coupling, which weakens the bonds of metallic bismuth, and lowers the conduction edge of a compound of lead or bismuth."], "caution": "Some of these results are doubtful; see the notes after them.", "work_of_adhesion_J_per_m2": 0.52, "work_to_part_J_per_m2": 0.52, "work_to_part_before_sides_relax_J_per_m2": 0.57, "work_to_part_by_PET_MAD_J_per_m2": 0.33, "given_back_as_sides_relax_J_per_m2": {"film": 0.02, "ceramic": 0.03}, "contact_angle_degrees": 48, "metal_surface_energy_J_per_m2": 0.31, "ceramic_surface_energy_mean_of_both_faces_J_per_m2": 1.69, "first_layer_above_highest_ceramic_atom_angstrom": 2.31, "first_layer_to_nearest_ceramic_atom": {"Bi–O": {"least_angstrom": 2.6, "mean_angstrom": 2.92, "film_atoms": 7, "film_atoms_near_the_least": 4, "near_means_within_angstrom": 0.35}, "Bi–Sn": {"least_angstrom": 3.6, "mean_angstrom": 3.8, "film_atoms": 7, "film_atoms_near_the_least": 6, "near_means_within_angstrom": 0.35}}, "in_the_top_angstrom_of_a_cell_of_the_bare_face": "1 O", "area_angstrom2": 121.4, "film_principal_strains": [0.0239, -0.0429], "angle_as_laid_between_film_shortest_in_plane_bond_and_face_shortest_repeat_degrees": 8.4, "k_mesh": [3, 2, 1], "electron_barrier_with_HSE06_edges_eV": -0.61, "ceramic_HSE06_gap_on_its_mesh_eV": 2.92, "barrier_range_over_the_middle_atoms_eV": 0.22, "barrier_definition": "The bulk's HSE06 conduction edge, lined up on the electrostatic potential at the slab's middle atoms, less the slab's r²SCAN+rVV10 Fermi level. The range is the span of those atoms' line-ups. That span is between single sites of a thin, relaxed slab, and isn't the mean's error. In 173 test designs the innermost atoms alone moved the mean by at most about 0.25 eV.", "bulk_HSE06_and_r2SCAN_edges_seconds_on_16_CPUs": 33, "crystals": ["Bi is indexed in R-3m, with a = 4.521 Å, c = 12.034 Å, as DFT relaxed it. It started from the Crystallography Open Database's entry 9009658, which PET-MAD relaxed first."], "structure_relaxed_by_PET_MAD": {"cell_angstrom": [[-4.746, 6.395, 0.0], [-14.238, -6.395, 0.0], [0.0, 0.0, 32.846]], "elements": ["O", "O", "O", "O", "O", "O", "O", "O", "Sn", "Sn", "Sn", "Sn", "Sn", "Sn", "Sn", "Sn", "O", "O", "O", "O", "O", "O", "O", "O", "O", "O", "O", "O", "O", "O", "O", "O", "Sn", "Sn", "Sn", "Sn", "Sn", "Sn", "Sn", "Sn", "O", "O", "O", "O", "O", "O", "O", "O", "O", "O", "O", "O", "O", "O", "O", "O", "Sn", "Sn", "Sn", "Sn", "Sn", "Sn", "Sn", "Sn", "O", "O", "O", "O", "O", "O", "O", "O", "O", "O", "O", "O", "O", "O", "O", "O", "Sn", "Sn", "Sn", "Sn", "Sn", "Sn", "Sn", "Sn", "O", "O", "O", "O", "O", "O", "O", "O", "Bi", "Bi", "Bi", "Bi", "Bi", "Bi", "Bi", "Bi", "Bi", "Bi", "Bi", "Bi", "Bi", "Bi", "Bi", "Bi", "Bi", "Bi", "Bi", "Bi", "Bi", "Bi", "Bi", "Bi", "Bi", "Bi", "Bi", "Bi", "Bi", "Bi", "Bi", "Bi", "Bi", "Bi", "Bi", "Bi", "Bi", "Bi", "Bi", "Bi", "Bi", "Bi"], "positions_angstrom": [[-13.566, -1.598, 5.5], [-4.074, 4.796, 5.5], [-4.074, 1.599, 5.5], [-8.82, 1.599, 5.5], [-13.566, 1.599, 5.5], [-13.566, -4.796, 5.5], [-4.074, -1.598, 5.5], [-8.82, -1.598, 5.5], [-9.429, -3.197, 6.531], [-14.175, -3.197, 6.531], [-18.921, 0.0, 6.531], [-4.683, 0.0, 6.531], [-9.429, 0.0, 6.531], [-14.175, 0.0, 6.531], [-4.683, 3.198, 6.531], [-9.429, 3.198, 6.531], [-10.537, -1.598, 7.392], [-15.283, -1.598, 7.392], [-15.283, -4.796, 7.392], [-5.791, 1.599, 7.392], [-10.537, 1.599, 7.392], [-15.283, 1.599, 7.392], [-5.791, 4.796, 7.392], [-5.791, -1.598, 7.392], [-12.835, -3.197, 8.046], [-3.343, 3.198, 8.046], [-3.343, 0.0, 8.046], [-8.089, 0.0, 8.046], [-12.835, 0.0, 8.046], [-17.581, 0.0, 8.046], [-8.089, 3.198, 8.046], [-8.089, -3.197, 8.046], [-11.866, -1.599, 8.936], [-16.612, -1.599, 8.936], [-2.374, 1.599, 8.936], [-7.12, 1.599, 8.936], [-11.866, 1.599, 8.936], [-11.866, -4.796, 8.936], [-7.12, 4.796, 8.936], [-7.12, -1.599, 8.936], [-10.943, -3.197, 9.857], [-15.689, -3.197, 9.857], [-1.451, 0.0, 9.857], [-6.197, 0.0, 9.857], [-10.943, -0.0, 9.857], [-15.689, 0.0, 9.857], [-6.197, 3.197, 9.857], [-10.943, 3.197, 9.857], [-13.287, -1.596, 10.456], [-3.802, 4.796, 10.446], [-3.8, 1.598, 10.454], [-8.545, 1.602, 10.452], [-13.286, 1.597, 10.457], [-13.289, -4.792, 10.45], [-3.801, -1.598, 10.455], [-8.541, -1.599, 10.455], [-9.504, -3.2, 11.31], [-14.245, -3.196, 11.315], [-0.006, 0.0, 11.308], [-4.763, 0.0, 11.312], [-9.505, 0.001, 11.307], [-14.253, -0.002, 11.316], [-4.758, 3.198, 11.308], [-9.511, 3.198, 11.311], [-10.45, -1.598, 12.242], [-15.2, -1.602, 12.251], [-15.198, -4.798, 12.24], [-5.708, 1.601, 12.257], [-10.46, 1.599, 12.25], [-15.198, 1.598, 12.253], [-5.708, 4.796, 12.247], [-5.713, -1.596, 12.258], [-12.922, -3.2, 12.901], [-3.437, 3.203, 12.882], [-3.441, 0.001, 12.89], [-8.186, 0.008, 12.886], [-12.93, -0.01, 12.901], [-17.662, 0.001, 12.879], [-8.188, 3.196, 12.884], [-8.177, -3.198, 12.889], [-11.818, -1.602, 13.721], [-16.579, -1.596, 13.725], [-2.344, 1.606, 13.7], [-7.096, 1.603, 13.717], [-11.842, 1.59, 13.719], [-11.826, -4.798, 13.732], [-7.096, 4.792, 13.706], [-7.106, -1.59, 13.717], [-11.238, -3.192, 14.833], [-16.031, -3.209, 14.835], [-1.79, 0.001, 14.821], [-6.56, 0.004, 14.857], [-11.255, -0.001, 14.839], [-16.037, -0.005, 14.855], [-6.574, 3.201, 14.859], [-11.286, 3.2, 14.839], [-24.988, 1.577, 17.411], [-20.956, -0.25, 17.544], [-21.695, 4.344, 17.546], [-28.449, -1.2, 17.22], [-29.12, 3.38, 17.29], [-31.897, -3.932, 17.411], [-32.588, 0.666, 17.325], [-27.588, 1.195, 18.895], [-23.564, -0.611, 19.037], [-24.225, 3.974, 19.158], [-30.96, -1.441, 18.876], [-26.9, -3.303, 18.889], [-20.14, 2.238, 19.137], [-35.05, 0.436, 19.069], [-26.937, 3.817, 21.722], [-22.869, 1.99, 21.722], [-18.802, 0.163, 21.722], [-30.327, 1.077, 21.722], [-26.259, -0.75, 21.722], [-33.717, -1.664, 21.722], [-29.649, -3.491, 21.722], [-25.355, 1.686, 23.335], [-21.287, -0.141, 23.335], [-21.965, 4.426, 23.335], [-28.745, -1.055, 23.335], [-29.423, 3.513, 23.335], [-32.135, -3.796, 23.335], [-32.813, 0.772, 23.335], [-27.841, 1.381, 25.733], [-23.773, -0.446, 25.733], [-24.451, 4.122, 25.733], [-31.231, -1.36, 25.733], [-27.163, -3.187, 25.733], [-20.383, 2.295, 25.733], [-35.299, 0.468, 25.733], [-26.937, 3.817, 27.346], [-22.869, 1.99, 27.346], [-18.802, 0.163, 27.346], [-30.327, 1.077, 27.346], [-26.259, -0.75, 27.346], [-33.717, -1.664, 27.346], [-29.649, -3.491, 27.346]]}, "structure_relaxed_by_DFT": {"cell_angstrom": [[-4.746, 6.395, 0.0], [-14.238, -6.395, 0.0], [0.0, 0.0, 32.846]], "elements": ["O", "O", "O", "O", "O", "O", "O", "O", "Sn", "Sn", "Sn", "Sn", "Sn", "Sn", "Sn", "Sn", "O", "O", "O", "O", "O", "O", "O", "O", "O", "O", "O", "O", "O", "O", "O", "O", "Sn", "Sn", "Sn", "Sn", "Sn", "Sn", "Sn", "Sn", "O", "O", "O", "O", "O", "O", "O", "O", "O", "O", "O", "O", "O", "O", "O", "O", "Sn", "Sn", "Sn", "Sn", "Sn", "Sn", "Sn", "Sn", "O", "O", "O", "O", "O", "O", "O", "O", "O", "O", "O", "O", "O", "O", "O", "O", "Sn", "Sn", "Sn", "Sn", "Sn", "Sn", "Sn", "Sn", "O", "O", "O", "O", "O", "O", "O", "O", "Bi", "Bi", "Bi", "Bi", "Bi", "Bi", "Bi", "Bi", "Bi", "Bi", "Bi", "Bi", "Bi", "Bi", "Bi", "Bi", "Bi", "Bi", "Bi", "Bi", "Bi", "Bi", "Bi", "Bi", "Bi", "Bi", "Bi", "Bi", "Bi", "Bi", "Bi", "Bi", "Bi", "Bi", "Bi", "Bi", "Bi", "Bi", "Bi", "Bi", "Bi", "Bi"], "positions_angstrom": [[-13.566, -1.598, 5.5], [-4.074, 4.796, 5.5], [-4.074, 1.599, 5.5], [-8.82, 1.599, 5.5], [-13.566, 1.599, 5.5], [-13.566, -4.796, 5.5], [-4.074, -1.598, 5.5], [-8.82, -1.598, 5.5], [-9.429, -3.197, 6.531], [-14.175, -3.197, 6.531], [-18.921, 0.0, 6.531], [-4.683, 0.0, 6.531], [-9.429, 0.0, 6.531], [-14.175, 0.0, 6.531], [-4.683, 3.198, 6.531], [-9.429, 3.198, 6.531], [-10.537, -1.598, 7.392], [-15.283, -1.598, 7.392], [-15.283, -4.796, 7.392], [-5.791, 1.599, 7.392], [-10.537, 1.599, 7.392], [-15.283, 1.599, 7.392], [-5.791, 4.796, 7.392], [-5.791, -1.598, 7.392], [-12.835, -3.197, 8.046], [-3.343, 3.198, 8.046], [-3.343, 0.0, 8.046], [-8.089, 0.0, 8.046], [-12.835, 0.0, 8.046], [-17.581, 0.0, 8.046], [-8.089, 3.198, 8.046], [-8.089, -3.197, 8.046], [-11.866, -1.599, 8.936], [-16.612, -1.599, 8.936], [-2.374, 1.599, 8.936], [-7.12, 1.599, 8.936], [-11.866, 1.599, 8.936], [-11.866, -4.796, 8.936], [-7.12, 4.796, 8.936], [-7.12, -1.599, 8.936], [-10.943, -3.197, 9.857], [-15.689, -3.197, 9.857], [-1.451, 0.0, 9.857], [-6.197, 0.0, 9.857], [-10.943, 0.0, 9.857], [-15.689, 0.0, 9.857], [-6.197, 3.197, 9.857], [-10.943, 3.197, 9.857], [-13.298, -1.599, 10.419], [-3.806, 4.792, 10.421], [-3.809, 1.596, 10.425], [-8.562, 1.607, 10.414], [-13.299, 1.592, 10.42], [-13.294, -4.798, 10.42], [-3.816, -1.6, 10.422], [-8.553, -1.597, 10.414], [-9.493, -3.2, 11.313], [-14.233, -3.197, 11.318], [0.006, -0.004, 11.32], [-4.757, -0.003, 11.325], [-9.499, 0.008, 11.309], [-14.248, -0.003, 11.322], [-4.75, 3.195, 11.322], [-9.515, 3.2, 11.326], [-10.464, -1.596, 12.196], [-15.22, -1.606, 12.208], [-15.208, -4.798, 12.195], [-5.723, 1.602, 12.23], [-10.484, 1.597, 12.225], [-15.215, 1.597, 12.216], [-5.72, 4.794, 12.221], [-5.734, -1.593, 12.24], [-12.914, -3.201, 12.899], [-3.436, 3.2, 12.901], [-3.432, 0.005, 12.892], [-8.182, 0.017, 12.87], [-12.924, -0.027, 12.889], [-17.663, -0.001, 12.901], [-8.182, 3.197, 12.875], [-8.18, -3.198, 12.884], [-11.795, -1.61, 13.703], [-16.549, -1.599, 13.734], [-2.307, 1.608, 13.697], [-7.093, 1.603, 13.713], [-11.847, 1.581, 13.734], [-11.801, -4.798, 13.744], [-7.08, 4.794, 13.716], [-7.112, -1.59, 13.736], [-11.104, -3.183, 14.759], [-15.871, -3.212, 14.752], [-1.685, 0.01, 14.77], [-6.505, 0.015, 14.822], [-11.154, -0.022, 14.774], [-15.872, -0.004, 14.771], [-6.514, 3.196, 14.822], [-11.199, 3.192, 14.792], [-25.014, 1.595, 17.266], [-21.085, -0.256, 17.418], [-21.826, 4.372, 17.273], [-28.476, -1.183, 16.863], [-29.109, 3.455, 17.148], [-32.038, -3.93, 17.034], [-32.663, 0.718, 16.894], [-27.665, 1.164, 18.681], [-23.662, -0.562, 18.996], [-24.284, 4.014, 19.011], [-31.048, -1.413, 18.478], [-27.001, -3.299, 18.615], [-20.212, 2.294, 18.874], [-35.1, 0.5, 18.714], [-26.887, 3.81, 21.383], [-22.819, 1.983, 21.383], [-18.751, 0.156, 21.383], [-30.277, 1.07, 21.383], [-26.209, -0.758, 21.383], [-33.667, -1.671, 21.383], [-29.599, -3.498, 21.383], [-25.305, 1.679, 22.996], [-21.237, -0.148, 22.996], [-21.915, 4.419, 22.996], [-28.695, -1.062, 22.996], [-29.373, 3.506, 22.996], [-32.085, -3.803, 22.996], [-32.763, 0.765, 22.996], [-27.791, 1.374, 25.394], [-23.723, -0.453, 25.394], [-24.401, 4.115, 25.394], [-31.181, -1.367, 25.394], [-27.113, -3.194, 25.394], [-20.333, 2.288, 25.394], [-35.249, 0.46, 25.394], [-26.887, 3.81, 27.007], [-22.819, 1.983, 27.007], [-18.751, 0.156, 27.007], [-30.277, 1.07, 27.007], [-26.209, -0.758, 27.007], [-33.667, -1.671, 27.007], [-29.599, -3.498, 27.007]]}, "notes_on_the_results": {"known_limit": "The size of a negative barrier is unsure. Such a value says only that this method finds no barrier, with r²SCAN+rVV10's Fermi level above even HSE06's bulk conduction edge. Electrons can then enter the ceramic and bend its bands over 1 to 3 nm, so the value depends on the depth at which it's read, which here is the middle of a thin slab. On TiO₂ and titanates, and less so on NaTaO₃ and WO₃, a negative value may come more from the line-up than from bending, as it depends on which atoms place the edge. Which atoms place the edge correctly wasn't established."}, "run_times": ["search of a film's placings with PET-MAD (138 atoms): 53 s on 16 vCPUs (Intel Xeon).", "r²SCAN+rVV10 relaxation of a slab, 5 runs (42 to 138 atoms): 58 to 433 s each on 16 vCPUs (AMD EPYC, Intel Xeon).", "r²SCAN+rVV10 levels of a slab (138 atoms): 96 s on 16 vCPUs (AMD EPYC)."]}